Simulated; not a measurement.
{"formula": "Ca2Ni2Zn", "space_group": "Immm", "property": "relaxed structure and formation energy", "method": {"name": "r²SCAN", "program": "dft", "known_error": "On alloys and other crystals with few anions or none in our tests, it missed measured formation enthalpies by 0.05 eV per atom and volumes by 1.5% on average. Its competing phases and elements may have used one too. Put on one zero, their energies agreed within 0.13 meV per atom in nine of ten, but about one magnetic run in fifty ended in another state."}, "notes": ["A learned potential took the relaxation's first steps, and DFT finished it. No distortion of lower symmetry was looked for, except any that an order of spins or orbitals brings, so the crystal may be unstable against one.", "The hull is built from a list of measured and predicted phases of these elements, in the same method. Most of those were relaxed by a learned potential and then loosely by DFT, which in a few left the potential's cell as it was.", "In our tests the cohesive energies of 22 transition metals missed by 0.4 eV per atom on average, and a compound carries its elements' errors in proportion.", "The states at the Fermi level are averaged over about 0.1 eV.", "The formation energy is relative to fcc Ca, ferromagnetic fcc Ni and hcp Zn.", "Our list of phases has no other structure of this formula, so none was compared."], "values": {"formation_energy_eV_per_atom": -0.201, "energy_above_hull_meV_per_atom": 0, "cohesive_energy_eV_per_atom": 3.19, "band_gap_eV": 0.0, "states_at_fermi_level_per_eV_per_atom": 0.51, "unenhanced_sommerfeld_coefficient_mJ_per_K2_per_mol_of_atoms": 1.21, "density_g_per_cm3": 4.62, "volume_Å3_per_atom": 18.91, "magnetic_order": "none", "dimensions_of_bonding": 3, "is_polar": false, "nearest_neighbours_Å": {"Ni–Zn": 2.46, "Ca–Ni": 2.97}, "neighbours": {"Ca": "6 Ni at 2.97 Å, 4 Zn (2 at 3.14 and 2 at 3.36 Å) and 5 Ca (1 at 3.44 and 4 at 3.46 Å)", "Ni": "2 Zn at 2.46 Å, 2 Ni at 2.55 and 2.70 Å and 6 Ca at 2.97 Å", "Zn": "4 Ni at 2.46 Å and 8 Ca (4 at 3.14 and 4 at 3.36 Å) [icosahedron]"}, "lowest_mixture_of_other_formulas": [{"formula": "Ca3Ni4Zn2", "space_group": "C2/m", "share_of_atoms": 0.7, "formation_energy_eV_per_atom": -0.216, "structure_is_from": "Alexandria"}, {"formula": "Ca3Ni2", "space_group": "C2/m", "share_of_atoms": 0.167, "formation_energy_eV_per_atom": -0.102, "structure_is_from": "our own calculations"}, {"formula": "Ca3NiZn2", "space_group": "Pnma", "share_of_atoms": 0.133, "formation_energy_eV_per_atom": -0.213, "structure_is_from": "Alexandria"}], "energy_above_that_mixture_meV_per_atom": -4}, "structure": {"cell": {"a": 4.124, "b": 5.243, "c": 8.747}, "sites": [["Ca", "4i", 0, 0, 0.3032], ["Ni", "4g", 0, 0.2572, 0], ["Zn", "2b", 0, 0.5, 0.5]], "relaxed_in": "r²SCAN", "before_relaxation": {"source": "a calculated one from the Open Quantum Materials Database", "space_group": "Immm", "cell": {"a": 4.158, "b": 5.313, "c": 8.744}, "sites": [["Ca", "4i", 0, 0, 0.3014], ["Ni", "4g", 0, 0.2632, 0], ["Zn", "2b", 0, 0.5, 0.5]]}}, "notes_on_the_results": {"notes": ["The relaxed crystal is itself among the listed phases, one from OQMD.", "No lower state came from starting with parallel or opposed spins."]}, "run_times": {"relaxation_and_ground_state": ["The learned potential PET-OMat, first guess at the structure, which DFT may not use (5 atoms): 7 s on 4 vCPUs (Intel Xeon).", "r²SCAN single point, 12 runs: from 5 s (5 atoms, 320 k-points, spin-polarised, light settings) to 19 s (10 atoms, 216 k-points, spin-polarised, light settings) on 4 vCPUs, summing to 2.1 min.", "r²SCAN relaxation, 2 runs (5 atoms): 13 s (960 k-points, 4 steps) and 18 s (480 k-points, 6 steps) on 4 vCPUs.", "r²SCAN single point with band energies (5 atoms, 576 k-points, bands at 351 k-points): 12 s on 4 vCPUs (AMD EPYC 9R45).", "Together these used 12 vCPU-minutes."]}}